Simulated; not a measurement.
{"formula": "KTlCl4", "space_group": "I4_1/a", "property": "Seebeck coefficient against doping and temperature", "of": {"carriers": "holes"}, "method": {"name": "Boltzmann equation at a constant relaxation time, on r²SCAN's bands with spin–orbit coupling and without rVV10", "program": "The DFT code and BoltzTraP2 26.3.1", "known_error": "In our only tests with gaps over 1 eV in r²SCAN, on three oxides and TiCoSb, whose gaps reach 2.2 eV, it fell short of all 14 measured coefficients, typically by a third."}, "notes": ["BoltzTraP2 interpolated the bands from 45 k-points that symmetry leaves distinct, and misses further points near the edges by about 1 meV.", "Each mass is that of one parabolic band with as many holes and the same conductivity or Seebeck coefficient.", "The values without an axis are for grains of all orientations side by side.", "While one sign of carrier conducts, the coefficient depends on how the relaxation time changes with energy, and not on its length. The second set of values has scattering in proportion to the density of states, which in doped crystals missed measurements by more, nearly always falling short, and sometimes had the wrong sign.", "Doping only moves the Fermi level in the static crystal's bands, which is crude at 10²¹ per cm³. Phonon drag and polarons are left out, and whether the crystal can be so doped or so heated isn't calculated.", "The remaining notes are on the crystal's structure and ground state.", "The gap of a halide in r²SCAN+rVV10 is typically 25 to 35% too narrow, by our tests."], "caution": "Some of these results are doubtful; see the notes after them.", "structure": {"origin_choice": 2, "cell": {"a": 6.888, "c": 14.901}, "sites": [["K", "4a", 0, 0.25, 0.125], ["Tl", "4b", 0, 0.25, 0.625], ["Cl", "16f", 0.1733, 0.0037, 0.7138]], "relaxed_in": "r²SCAN+rVV10", "starting_structure": "a measured one from the Crystallography Open Database"}, "values": {"net_doping_per_cm3": [1e+18, 1e+19, 1e+20, 1e+21], "seebeck_coefficient_microvolt_per_K": {"300 K": [756, 557, 360, 167], "600 K": [821, 622, 424, 227], "900 K": [856, 657, 459, 261]}, "seebeck_coefficient_with_scattering_by_density_of_states_microvolt_per_K": {"300 K": [701, 503, 308, 129], "600 K": [791, 593, 395, 202], "900 K": [835, 637, 439, 243]}, "seebeck_coefficient_by_axis_microvolt_per_K": {"a": {"300 K": [752, 554, 356, 161], "600 K": [812, 613, 415, 217], "900 K": [845, 647, 449, 250]}, "c": {"300 K": [830, 632, 437, 263], "600 K": [903, 705, 507, 306], "900 K": [918, 720, 521, 320]}}, "conductivity_over_relaxation_time_1e18_per_ohm_m_s": {"300 K": [0.0041, 0.041, 0.4, 3.6], "600 K": [0.0028, 0.028, 0.28, 2.6], "900 K": [0.0022, 0.022, 0.21, 2.0]}, "conductivity_over_relaxation_time_by_axis_1e18_per_ohm_m_s": {"a": {"300 K": [0.0058, 0.058, 0.57, 5.1], "600 K": [0.0038, 0.038, 0.37, 3.5], "900 K": [0.0028, 0.028, 0.28, 2.6]}, "c": {"300 K": [0.0006, 0.006, 0.06, 0.62], "600 K": [0.00084, 0.0084, 0.084, 0.88], "900 K": [0.00091, 0.0091, 0.091, 0.92]}}, "fermi_level_below_the_valence_band_top_eV": {"300 K": [-0.17, -0.11, -0.05, 0.02], "600 K": [-0.39, -0.27, -0.15, -0.03], "900 K": [-0.64, -0.46, -0.28, -0.09]}, "conductivity_mass_in_electron_masses": {"300 K": [6.9, 6.9, 7.0, 7.8], "600 K": [10, 10, 10, 11], "900 K": [13, 13, 13, 14]}, "seebeck_mass_in_electron_masses": {"300 K": [7.6, 7.6, 7.6, 7.2], "600 K": [6.3, 6.3, 6.3, 6.0], "900 K": [5.5, 5.5, 5.5, 5.3]}, "highest_power_factor_over_relaxation_time_1e10_W_per_m_K2_s": {"300 K": 10, "600 K": 13, "900 K": 14}, "doping_at_that_power_factor_per_cm3": {"300 K": 9e+20, "600 K": 1e+21, "900 K": 1e+21}, "seebeck_coefficient_at_that_power_factor_microvolt_per_K": {"300 K": 180, "600 K": 227, "900 K": 261}, "gap_of_these_bands_eV": 2.74}, "ground_state": {"method": "r²SCAN+rVV10", "program": "dft", "energy_above_hull_meV_per_atom": 0, "magnetic_order": "none"}, "notes_on_the_results": {"notes": ["The holes are so heavy that they may hop rather than move in bands, which the calculation assumes.", "The bands have a gap of 2.74 eV, against a gap of 2.75 eV without spin–orbit coupling.", "Within 0.3 eV of their top, the valence bands have maxima at Γ (one valley), at Γ (one valley, 0.02 eV lower), at Γ (one valley, 0.12 eV lower), at Γ (one valley, 0.14 eV lower) and further off at other points. Valleys with a barrier of under 15 meV between them count as one.", "The highest power factor is sought among the dopings of 10¹⁷ to 10²¹ per cm³ that give the coefficient the carriers' own sign, and leave the Fermi level within 0.5 eV of the gap. At 600 and 900 K it is still rising at one of those limits.", "The remaining notes are on the crystal's structure and ground state.", "Only estimates put some other structures of this formula higher, so one may still be lower. They rest on stored DFT results in the DFT code's r²SCAN, shifted by a fit to the scale of the DFT code's r²SCAN+rVV10. Only the shift depends on structures that a learned potential relaxed."]}, "run_times": {"this_property": ["r²SCAN single point, 2 runs (12 atoms): 8 s (32 k-points) and 13 s (128 k-points) on 4 vCPUs (AMD EPYC).", "r²SCAN single point with band energies, 2 runs (12 atoms, 32 k-points): 8 s (bands at 4 k-points) and 16 s (bands at 34 k-points) on 4 vCPUs (AMD EPYC).", "r²SCAN+SOC single point with band energies, 3 runs (12 atoms, 32 k-points): from 7 s (bands at 3 k-points) to 14 s (bands at 42 k-points) on 16 vCPUs (AMD EPYC), summing to 33 s.", "BoltzTraP2, band interpolation and Boltzmann transport (12 atoms, 18 bands, 45 irreducible k-points): 4 s on 4 vCPUs (AMD EPYC).", "BoltzTraP2, band interpolation and search for valleys (12 atoms, 18 bands, 45 irreducible k-points): 2 s on 4 vCPUs (AMD EPYC).", "Together these used 12 vCPU-minutes."]}}